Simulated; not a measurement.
{"formula": "NiTi2O2(PO4)2", "space_group": "P2_1/c", "property": "magnetic ordering temperature, exchange couplings and magnons", "method": {"name": "r²SCAN+U (U = 2.4 eV on Ni and 1.4 eV on Ti) fit to collinear orders' energies, with a classical Monte Carlo", "program": "The DFT code and UppASD 6.0.2", "known_error": "On oxides and fluorides with a U it was mostly too low, and came within a quarter of the measured ordering temperature for 7 of 9 in our first test but only 1 of 11 in a second, where it gave 0.1 to 2 times the measured one, and it was far too high for a ferromagnetic iodide."}, "notes": ["These values belong to the calculated collinear order, which may well not be the real one, and another order would have others.", "The couplings are from the energies of collinear orders, with the relaxed crystal held. 17 runs were made, in cells of up to 60 atoms. The k-meshes have 18 to 36 points.", "The model leaves out anisotropy, which can hold a collinear order against a small gain.", "The Curie–Weiss temperature is much rougher than an ordering temperature, and can have the wrong sign where couplings compete.", "A coupling's neighbours are the number of such pairs that an atom of its first site has, on average.", "With the same couplings, quantum spins S would have mean-field and Curie–Weiss temperatures (S + 1)/S times as large as these classical ones.", "With a U the couplings and magnons may still be too strong. Classical spins order too low, which can hide that in the temperature.", "The remaining notes are on the crystal's structure and ground state.", "In our tests on oxides of divalent Mn or Ni, the gap in r²SCAN with a U was mostly too narrow, by up to 1.8 eV.", "r²SCAN+U can choose the wrong magnetic order, or give one to a crystal that really has none."], "caution": "Some of these results are doubtful; see the notes after them.", "structure": {"cell": {"a": 7.355, "b": 7.354, "c": 7.298, "beta": 119.21}, "sites": [["Ni", "2a", 0, 0, 0], ["Ti", "4e", 0.2642, 0.2229, 0.7899], ["P", "4e", 0.2461, 0.6253, 0.9947], ["O", "4e", 0.0589, 0.7456, 0.4078], ["O", "4e", 0.2199, 0.0013, 0.3147], ["O", "4e", 0.2284, 0.1606, 0.0014], ["O", "4e", 0.2565, 0.5111, 0.175], ["O", "4e", 0.4434, 0.7391, 0.0739]], "relaxed_in": "r²SCAN+U (U = 2.4 eV on Ni and 1.4 eV on Ti)", "starting_structure": "a calculated one from the Materials Project"}, "values": {"curie_temperature_K": null, "mean_field_temperature_K": null, "curie_weiss_temperature_K": 0.087, "model_keeps_the_order": false, "magnon_bandwidth_meV": null, "mean_spins_with_what_they_induce_μB": {"Ni": 2.0}, "chief_couplings": [{"pair": "Ni–Ni", "distance_Å": 5.18, "neighbours": 4, "J_meV": 0.02}, {"pair": "Ni–Ni", "distance_Å": 7.3, "neighbours": 2, "J_meV": -0.04}, {"pair": "Ni–Ni", "distance_Å": 7.35, "neighbours": 2, "J_meV": 0.01}, {"pair": "Ni–Ni", "distance_Å": 7.4, "neighbours": 4, "J_meV": 0.0}, {"pair": "Ni–Ni", "distance_Å": 7.41, "neighbours": 2, "J_meV": 0.0}]}, "ground_state": {"method": "r²SCAN+U", "program": "dft", "energy_above_hull_meV_per_atom": 0, "magnetic_order": "ferromagnetic", "kind_of_order_is_decided_in_this_method": false}, "notes_on_the_results": {"notes": ["They are fitted to E = −Σ J e·e over pairs of unit vectors, so a positive J favours parallel spins. There are 6 couplings, out to 7.4 Å, which take in those of longer bonds. Of the couplings, 1 is too small to tell from none, and taken as none. The fit misses the energies by 0.00 meV per spin, where those energies span 0.14 meV per spin.", "All of one atom's couplings add up to: Ni +0.02 meV.", "Cooled in UppASD, the model ends in a spiral or canted state, 0.05 meV per spin below this order. That gain is 81.3% of the cooled state's energy. In that state the Ni–Ni pairs at 5.18 Å that are parallel in this order have a mean cosine of +0.26, and the Ni–Ni pairs at 7.30 Å that are parallel in this order have a mean cosine of −0.87.", "In a classical Monte Carlo (UppASD) the cooled state orders at 0.21 K, against 0.47 K in mean field. Since that state isn't the collinear order that was calculated, neither of its temperatures is given as a value. Its layers or chains are hardly coupled, or their couplings cancel, and a lone layer or chain of such spins never quite orders. So the Monte Carlo's figure is only an estimate: the temperature at which the order spreads across the finite sample that was simulated, or across one of its layers. Whether and where the real crystal orders would depend on its anisotropy and on quantum fluctuations, which are left out.", "The remaining notes are on the crystal's structure and ground state.", "The magnetic order is undecided, since the lowest states are too close to rank with confidence."]}, "run_times": {"this_property": ["r²SCAN+U single point, 17 runs (spin-polarised): from 19 s (30 atoms, 36 k-points) to 2.0 min (60 atoms, 18 k-points) on 16 vCPUs, summing to 15 min.", "UppASD, classical Heisenberg Monte Carlo temperature scan with the model's ground state (2 spins and 14 couplings per cell, supercells of some thousands of spins): 36 s on 16 vCPUs (Intel Xeon).", "Together these used 4.3 vCPU-hours."]}}